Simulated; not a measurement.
{"formula": "SnPO3F", "space_group": "P2_1/c", "property": "point defect", "of": {"defect": "interstitial H"}, "method": {"name": "r²SCAN+rVV10 supercell at one k-point, searched from several starting structures in PBEsol, corrected for its size, and set against HSE06's band edges", "program": "VASP 6.6.1, with our DFT code for the band edges and the permittivity, and pydefect 0.10.1 for the correction", "known_error": "Hydrogen's levels were 0.07 eV from measured ones on average in eight semiconductors, though in wide gaps it came out deep where a shallow state is also seen; formation energies were 0.5 eV off for Schottky and Frenkel pairs, nearly all in halides, and a like calculation of neutral oxygen vacancies was 0.8 eV off."}, "notes": ["Charges from +1 to −1 were calculated, in a supercell of 96 atoms whose images lie 10.3 Å apart. There, at one mean-value k-point, away from Γ, VASP relaxed twelve defect structures with PBEsol, and then, with r²SCAN+rVV10, the best at each charge that the defect held. A relaxation stops, often at its first step in the second functional, once it is predicted to gain under 4 meV more in the first or 8 meV in the second, and that gain is counted. One that runs out of steps may have up to 50 meV left. The size correction (after Kumagai and Oba) uses a static permittivity of 7.8 to 8.9 by axis.", "Only its likeliest places were calculated, so a lower one may have been missed. Only the nearest neighbours are listed, so longer bonds may be left out. HSE06 often makes so wide a gap too narrow, by a few tenths of an eV or, in the widest, by over 2 eV, so levels may lie further from one edge or both than is given, and one just inside the true gap may be missed. The edges' error also passes into the formation energies of charged states, and of those with a shallow or localised carrier.", "The remaining notes are on the crystal's structure and ground state.", "The gap in r²SCAN+rVV10 is typically 20 to 30% too narrow, by our tests."], "structure": {"cell": {"a": 4.623, "b": 12.443, "c": 6.099, "beta": 98.1}, "sites": [["Sn", "4e", 0.0289, 0.1249, 0.2655], ["P", "4e", 0.4029, 0.6483, 0.8419], ["O", "4e", 0.2132, 0.7302, 0.7071], ["O", "4e", 0.2401, 0.5752, 0.9829], ["O", "4e", 0.3138, 0.1948, 0.5387], ["F", "4e", 0.4998, 0.5718, 0.6614]], "relaxed_in": "r²SCAN+rVV10", "starting_structure": "a calculated one from the Materials Project"}, "values": {"host_band_gap_eV": 4.45, "stable_charges": [1, -1], "transition_levels": [{"charges": "+1/-1", "above_valence_band_eV": 2.0, "below_conduction_band_eV": 2.45}], "formation_energy_with_fermi_level_at_valence_band_top_eV": {"+1": -0.3, "-1": 3.7}, "formation_energy_with_fermi_level_in_mid_gap_eV": 1.47, "growth_for_these_energies": {"favours_the_defect": "most", "chemical_potentials_from_elements_at_0_K_eV": {"H": -0.71}, "in_equilibrium_with": ["H₂ gas at 1000 K and 1 bar"]}}, "ground_state": {"method": "r²SCAN+rVV10", "program": "our DFT code", "energy_above_hull_meV_per_atom": 0, "magnetic_order": "none"}, "notes_on_the_results": {"notes": ["Aligned by the mean electrostatic potential, HSE06's valence-band top lies 0.41 eV below r²SCAN+rVV10's, and its conduction-band bottom 0.37 eV above r²SCAN+rVV10's, whose gap is 3.67 eV with the supercell's settings. These values leave out spin–orbit coupling, which narrows the ground state's gap by 0.02 eV. Unless it is said below, a deep level stays put while those edges move, so its depth changes by that edge's shift.", "The level (+1/−1) takes more than one electron at once (negative U), and there the charge 0 lies 0.24 eV higher with its hole self-trapped (and its self-interaction taken out).", "At a charge of +1, it has 1 O at 0.98 Å. At a charge of −1, it has 1 P at 1.38 Å, and one F atom has moved 1.9 Å away from it.", "The following capture's numbers are only for information, and aren't settled, since one of its two states is never stable. At a charge of 0 the defect can capture an electron from the conduction-band bottom, which frees 2.70 eV. The atoms then move, by 5.0 amu^½ Å in mass-weighted distance, and give 1.54 eV to phonons, so the emission peaks at 1.15 eV. Of that relaxation, 0.37 eV is the correction for the cell's size, mostly for the ions' polarisation beyond it. The motion and its forces are only those within the cell. By the forces that set off that motion, the phonons' mean energy is 57 meV, and so the Huang–Rhys factor is 27. That makes the band 0.70 eV wide at half its height in the cold, and 0.78 eV at 300 K. The two states' parabolas cross 0.22 eV up, which is the classical barrier to capture without light. Any error in HSE06's gap passes into these energies. This capture is at the level (0/−1), 1.76 eV above the valence-band top and 2.70 eV below the conduction-band bottom. That isn't among the levels above, since the state at a charge of 0 misses being stable by 0.24 eV where it comes nearest. In that state the hole traps itself. 54% of its orbital is on one Sn, with 15% on one F and 15% in all on two O nearby. The Sn's 3 bonds to O, of 2.18 to 2.44 Å, shorten by between 0.11 and 0.26 Å, and its bond to F, of 2.27 Å, shortens by 0.24 Å. The Sn moves 0.23 Å relative to those neighbours.", "With the Fermi level at the valence-band top, the formation energy is 1.95 eV at a charge of 0. By these runs that charge is never stable.", "H₂ is taken as no richer than at 1000 K and 1 bar, and all else is at 0 K. Steam and hydrogen's other gaseous compounds are counted only as solids at 0 K, so in a crystal that hydrogen reduces easily the true formation energy is higher. With the Fermi level less than 0.30 eV above the valence-band top, or less than 0.75 eV below the conduction-band bottom, its energy is below zero, so it would form until it had pushed the Fermi level back."]}, "run_times": {"this_property": ["Our DFT code, r²SCAN single point (24 atoms, 24 k-points): 14 s on 4 vCPUs (AMD EPYC).", "Our DFT code, r²SCAN single point (24 atoms, 112 k-points): 11 s on 16 vCPUs (AMD EPYC).", "Our DFT code, r²SCAN single point with band energies, 3 runs (24 atoms): from 7 s (24 k-points, bands at 24 k-points) to 13 s (56 k-points, bands at 4 k-points) on 16 vCPUs (AMD EPYC), summing to 33 s.", "Our DFT code, HSE06 single point with band energies (24 atoms, 18 k-points, bands at 1 k-point): 2.1 min on 16 vCPUs (AMD EPYC).", "Our DFT code, r²SCAN DFPT Γ-point phonons, permittivity and Born charges with their ground state (24 atoms, 24 k-points, further k-points of its own for the field's response): 65 s on 16 vCPUs (AMD EPYC).", "pydefect, finite-size charge corrections, 21 runs: 2 to 4 s each on 4 vCPUs, summing to 64 s.", "Its runs, timed or not, include those on the perfect crystal, and any on an element, but not those behind its hull of competing phases."]}}